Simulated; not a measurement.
{"series": "Capture at the levels of B_Si–Hf_Si in β-Si₃N₄", "what_changes": "the charge", "about": "These values are gathered from the members' own records, and the series may have further members that aren't given here. A pair of members is compared in the methods that have both. The methods disagree on it if two put it in opposite orders, each by more than any stated margin, and it's otherwise too close to tell if one is within that margin. Signs are counted likewise. A percentage is null where the mean size is within the margin. Agreement between methods doesn't show that they're right.", "quantities": [{"quantity": "the level above the valence band, in eV", "methods_and_checks": ["DFT, in supercells of 120 to 224 sites, with the screened hybrid HSE06, r²SCAN with 1/ε∞ of exact exchange (DD-r²SCAN), the middle-range hybrid HISS and plain r²SCAN. Each has its own band edges and its own curves, along the line between the two charges' minima. A small v is a vacancy. HSE06's levels passed their lab check, missing 55 measured ones, mostly in Si, Ge and GaN, by 0.13 eV on average (10% of the gap), while HISS's and r²SCAN's failed it. HSE06's differences within a host missed by 0.14 eV, nearly their own mean size, its only three in oxides were about 0.4 eV too shallow, and no gate oxide or silicon nitride was checked."], "members": [{"member": "(0/-1)", "HSE06": 0.9, "DD-r²SCAN": 1.45, "HISS": 1.32, "r²SCAN": 0.42}, {"member": "(-1/-2)", "note": "Its own record has further notes.", "HSE06": 5.15, "DD-r²SCAN": 5.71, "HISS": 5.75, "r²SCAN": 4.49}, {"member": "(-2/-3)", "note": "Its own record has further notes.", "HSE06": 5.44, "DD-r²SCAN": 6.13, "HISS": 6.11, "r²SCAN": 4.84}], "agreement": {"margin": 0.03, "all methods": {"on_each_member's_sign": {"disagree": 0}, "on_each_pair's_order": {"disagree": 0}}, "DD-r²SCAN against HSE06": {"on_each_member's_sign": {"disagree": 0}, "on_each_pair's_order": {"disagree": 0}, "mean_difference": 0.6, "mean_absolute_difference_as_percent_of_the_mean_size": 15.7, "mean_absolute_difference_in_changes_between_members_as_percent_of_their_mean_size": 3.1}, "HISS against HSE06": {"on_each_member's_sign": {"disagree": 0}, "on_each_pair's_order": {"disagree": 0}, "mean_difference": 0.563, "mean_absolute_difference_as_percent_of_the_mean_size": 14.7, "mean_absolute_difference_in_changes_between_members_as_percent_of_their_mean_size": 5.5}, "r²SCAN against HSE06": {"on_each_member's_sign": {"disagree": 0}, "on_each_pair's_order": {"disagree": 0}, "mean_difference": -0.58, "mean_absolute_difference_as_percent_of_the_mean_size": 15.1, "mean_absolute_difference_in_changes_between_members_as_percent_of_their_mean_size": 4.0}}}, {"quantity": "the mean of the two charges' relaxation energies, in eV", "methods_and_checks": ["DFT, in supercells of 120 to 224 sites, with the screened hybrid HSE06, r²SCAN with 1/ε∞ of exact exchange (DD-r²SCAN), the middle-range hybrid HISS and plain r²SCAN. Each has its own band edges and its own curves, along the line between the two charges' minima. A small v is a vacancy. These missed their lab check: 20 in HSE06, mostly in GaN, were too large by 0.17 eV on average (53% of their mean), as an offset and not a factor, though changes within a host were good to 28%."], "members": [{"member": "(0/-1)", "note": "r²SCAN's rests on an extended curve.", "HSE06": 0.75, "DD-r²SCAN": 0.86, "HISS": 0.91, "r²SCAN": 0.6}, {"member": "(-1/-2)", "note": "Its own record has further notes.", "HSE06": 0.97, "DD-r²SCAN": 1.06, "HISS": 1.03}, {"member": "(-2/-3)", "note": "Its own record has further notes.", "HSE06": 1.44, "DD-r²SCAN": 1.5, "HISS": 1.56, "r²SCAN": 1.37}]}, {"quantity": "the classical barrier to capturing an electron, in eV, where the level is in the gap and the curves give one under 2.5", "methods_and_checks": ["DFT, in supercells of 120 to 224 sites, with the screened hybrid HSE06, r²SCAN with 1/ε∞ of exact exchange (DD-r²SCAN), the middle-range hybrid HISS and plain r²SCAN. Each has its own band edges and its own curves, along the line between the two charges' minima. A small v is a vacancy. These missed their lab check: half of 16 in HSE06 were 0.12 to 2.3 eV where the measured activation energy is under 0.09, so a high one doesn't show that the real capture is slow."], "members": [{"member": "(0/-1)", "note": "HSE06's is over 2.5."}, {"member": "(-1/-2)", "note": "Its own record has further notes.", "HSE06": 0.02, "DD-r²SCAN": 0.04, "HISS": 0.0, "r²SCAN": 0.05}, {"member": "(-2/-3)", "note": "Its own record has further notes.", "DD-r²SCAN": 0.07}]}, {"quantity": "the classical barrier to capturing a hole, in eV, where the level is in the gap and the curves give one under 2.5", "methods_and_checks": ["DFT, in supercells of 120 to 224 sites, with the screened hybrid HSE06, r²SCAN with 1/ε∞ of exact exchange (DD-r²SCAN), the middle-range hybrid HISS and plain r²SCAN. Each has its own band edges and its own curves, along the line between the two charges' minima. A small v is a vacancy. These missed their lab check: half of 16 in HSE06 were 0.12 to 2.3 eV where the measured activation energy is under 0.09, so a high one doesn't show that the real capture is slow."], "members": [{"member": "(0/-1)", "note": "HSE06's, DD-r²SCAN's, HISS's and r²SCAN's rest on an extended curve.", "HSE06": 0.02, "HISS": 0.07, "r²SCAN": 0.0}, {"member": "(-1/-2)", "note": "Its own record has further notes. HSE06's is over 2.5."}, {"member": "(-2/-3)", "note": "Its own record has further notes. HSE06's is over 2.5. r²SCAN's rests on an extended curve."}]}]}